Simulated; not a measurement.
{"formula": "AgCu2AsS4", "space_group": "I-42m", "property": "point defect", "of": {"defect": "Ag vacancy"}, "method": {"name": "r²SCAN supercell at one k-point, searched from several starting structures in PBEsol, corrected for its size, and set against HSE06's band edges", "program": "VASP 6.6.1, with our DFT code for the band edges and the permittivity, and pydefect 0.10.1 for the correction", "known_error": "This sort of defect wasn't checked systematically, but donors' levels deeper than 0.1 eV were 0.4 eV from measured ones on average, and anion vacancies' 0.6 eV; formation energies were 0.5 eV off for Schottky and Frenkel pairs, nearly all in halides, and a like calculation of neutral oxygen vacancies was 0.8 eV off."}, "notes": ["The remaining notes are on the crystal's structure and ground state.", "r²SCAN puts Cu's and Ag's filled d levels too high, so such a compound's gap is typically 0.6 to 1.1 eV too narrow, and can close."], "caution": "Some of these results are doubtful; see the notes after them.", "structure": {"cell": {"a": 5.53, "c": 10.172}, "sites": [["Ag", "2a", 0, 0, 0], ["Cu", "4d", 0, 0.5, 0.25], ["As", "2b", 0, 0, 0.5], ["S", "8i", 0.2265, 0.2265, 0.3661]], "relaxed_in": "r²SCAN", "starting_structure": "a calculated one from the Alexandria database"}, "values": {"host_band_gap_eV": 1.2, "stable_charges": [0, -1], "transition_levels": [{"charges": "0/-1", "above_valence_band_eV": 0.04, "below_conduction_band_eV": 1.16, "kind": "shallow acceptor"}], "formation_energy_with_fermi_level_at_valence_band_top_eV": {"0": 0.7, "-1": 0.74}, "formation_energy_with_fermi_level_in_mid_gap_eV": 0.15, "growth_for_these_energies": {"favours_the_defect": "most", "chemical_potentials_from_elements_at_0_K_eV": {"Ag": -0.22}, "in_equilibrium_with": ["the phases into which the crystal would decompose, in its place", "solid AgS₂ (structure by analogy)", "solid Ag₇AsS₆ from the Materials Project", "solid Ag₃AsS₄ from the Materials Project"]}}, "ground_state": {"method": "r²SCAN", "program": "our DFT code", "energy_above_hull_meV_per_atom": 21, "magnetic_order": "none"}, "notes_on_the_results": {"notes": ["Charges from +1 to −1 were calculated, in a supercell of 48 atoms whose images lie 10.1 Å apart. There, at one mean-value k-point, away from Γ, VASP relaxed six defect structures with PBEsol, and then, with r²SCAN, the best at each charge that the defect held. A relaxation stops, often at its first step in the second functional, once it is predicted to gain under 4 meV more in the first or 8 meV in the second, and that gain is counted. One that runs out of steps may have up to 50 meV left. The size correction (after Kumagai and Oba) uses a static permittivity of 12.1 to 13.4 by axis, from our DFT code's perturbation theory with r²SCAN. That functional gives this crystal a direct gap of only 0.41 eV, so the permittivity is a rough one, from a coarse k-mesh that avoids the points of high symmetry.", "Aligned by the mean electrostatic potential, HSE06's valence-band top lies 0.59 eV below r²SCAN's, and its conduction-band bottom 0.19 eV above r²SCAN's, whose gap is 0.42 eV with the supercell's settings. Unless it is said below, a deep level stays put while those edges move, so its depth changes by that edge's shift.", "The level (0/−1) is shallow: no deeper state of its hole was found by a search that began in PBEsol, and a hydrogen-like model with a calculated band mass of 0.47 free-electron masses binds it by roughly 0.04 eV.", "At a charge of −1, its 4 nearest S (at first 2.54 Å away) move about 0.15 Å inwards.", "These energies put the crystal 21 meV per atom above its competing phases of other formulas, which is within the functional's error, so it is taken as level with them, which narrows the chemical potentials' range or fixes them.", "With the Fermi level less than 0.45 eV below the conduction-band bottom its energy is below zero, so it would form until it had pushed the Fermi level back."]}, "run_times": {"this_property": ["Our DFT code, r²SCAN single point (8 atoms, 75 k-points): 4 s on 4 vCPUs (AMD EPYC 9R45).", "Our DFT code, HSE06 single point with band energies (8 atoms, 5×5×5 k-mesh, bands at 1 k-point): 59 s on 16 vCPUs (AMD EPYC).", "Our DFT code, r²SCAN single point with band energies (8 atoms, 147 k-points, bands at 4 k-points): 10 s on 4 vCPUs (AMD EPYC).", "Our DFT code, r²SCAN DFPT permittivity and Born charges with their ground state (8 atoms, 75 k-points): 13 min on 4 vCPUs (Intel Xeon Platinum 8488C).", "Our DFT code, r²SCAN DFPT Γ-point phonons with their ground state (8 atoms, 75 k-points): 22 min on 4 vCPUs (Intel Xeon 6975P-C).", "pydefect, finite-size charge corrections, 5 runs: 2 to 3 s each on 4 vCPUs (Intel Xeon), summing to 11 s.", "Its runs, timed or not, include those on the perfect crystal, and any on an element, but not those behind its hull of competing phases."]}}